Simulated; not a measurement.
{"material": "amorphous SiO₂/largely crystalline HfO₂ with an oxide layer of 50% Ce and 50% Sc", "family": "dipole layers between amorphous silica and largely crystalline hafnia", "design": {"dopant": "Sc", "codopant": "Ce", "share": 50}, "added_cations_1e14_per_cm2": {"Ce": 3.63, "Sc": 3.63}, "method": "Learned potentials made this structure. NEP89 quenched the two films, and PET-MAD relaxed them, and then, with every mass set to 25 u, melted the middle of the stack at 5000 K, held it at 3200 K for 4.5 ps, cooled it to 1400 K in 9 ps and then to 100 K, and relaxed it. r²SCAN at 500 eV (PAW, Γ point, dipole correction) then relaxed it for up to 12 steps, towards 0.12 eV/Å. Atoms tagged 0 stayed where the potentials put them, and those tagged 2 moved as one body. The undoped stacks' and crystalline oxides' values were calculated beforehand in the DFT code, with the same PAW files. A threshold shift is the vacuum step of a blank, which is the same stack with a layer of HfO₂, less this stack's.", "check_against_measurements": "This method missed its check: for six elements, differences between mean shifts were 0.32 V off, where 0.25 was allowed and predicting no change gives 0.44. That supports a large change's direction, and not its size. The other quantities are unchecked. No measured shift was compared for Ce. Measured with Sc alone, in other stacks: −0.05 V for a whole film of its oxide, with fixed charge taken out (Adachi et al., ECS Transactions 11(4), 157, 2007).", "limits": "There is no silicon channel, gate metal or fixed charge, and the layer was put at the interface by hand. The potentials have no explicit long-range electrostatics. PET-MAD's energies favour large dipoles more than r²SCAN's do, so it probably exaggerates differences between layers. The slab's free faces can set its gap. The melt's height is fixed by an assumed volume for each oxide, which the added thickness mostly repeats.", "note": "This is one small glass. Its step scatters from glass to glass by 0.6 to 1.2 V, depending on the layer, so only the mean of many is a prediction. A state's shares are as the DFT code divides it among the atoms, and another division would give other shares.", "zero_of_the_shifts": "The blank only adds HfO₂ to HfO₂, which should shift nothing, yet its vacuum step lies 0.26 ± 0.05 V from that of the stack with no layer, for an unknown cause. So the zero of these shifts is unsure by about that much, and those from the blank were mostly more negative than the measured ones.", "threshold_shift_of_all_cells_V": {"mean": -0.417, "standard_error": 0.062, "cells": 126, "mean_from_the_stack_with_no_layer": -0.152}, "r2SCAN": {"vacuum_step_hafnia_less_silica_eV": -0.547, "slab_gap_eV": 0.82, "highest_filled_state_shares": {"O": 0.95, "Si": 0.0, "Hf": 0.04, "Sc": 0.0, "Ce": 0.0}, "lowest_empty_state_shares": {"O": 0.03, "Si": 0.0, "Hf": 0.0, "Sc": 0.0, "Ce": 0.96}, "threshold_shift_V": -1.307, "largest_force_left_eV_per_angstrom": 0.057, "dopants": {"Ce": {"effective_coordination_number": 4.97, "oxygen_bond_angstrom": 2.212, "share_of_its_oxygens_on_Si": 0.22, "share_of_its_oxygens_on_Hf": 0.72}, "Sc": {"effective_coordination_number": 5.27, "oxygen_bond_angstrom": 2.096, "share_of_its_oxygens_on_Si": 0.4, "share_of_its_oxygens_on_Hf": 0.65}}, "Si_O_Si_bridges": 41, "oxygens_on_one_Si": 14, "O_O_bonds": 0}, "structure_from_the_learned_potentials": {"cell_angstrom": [10.5, 10.5, 29.0], "elements": "O O O O O O O O O O Si O O Si O Si O Si Si Si O O Si O Si Si O O O O O O O O O Si Si Si Si O O O O Si Si Si Si O O O O O O Si O Si Si Si O Si Si O O O Si O O O O O O O Hf O O Hf O O O Hf Hf O Hf O Hf Hf Hf Hf O Hf O O Hf O O O Hf Hf Hf O O O O O O O O O O O O Hf Hf O Hf Hf O O O Hf O O Hf O O O O O Hf O O O O O O Hf O O Hf O O O O Hf Sc Sc Ce O O O Ce Ce O O Ce O Sc O O O O O O Sc O O", "tags": "0000001010011001100101110011100000010111111100110101001010111010101111111112112222111122112121221122222111122212112212111111212121221221221122221111111111111111111111", "positions_angstrom": [[5.554, 1.892, 6.157], [6.562, 4.452, 5.649], [10.26, 9.547, 7.594], [0.335, 1.472, 8.713], [4.855, 10.169, 7.521], [3.696, 0.195, 5.181], [2.928, 9.646, 17.991], [0.95, 10.071, 5.268], [0.211, 7.036, 10.2], [6.982, 8.707, 7.622], [5.445, 3.518, 6.451], [1.547, 5.19, 12.479], [2.243, 0.336, 11.9], [2.313, 3.588, 6.085], [0.058, 5.784, 7.86], [4.191, 6.474, 9.549], [6.736, 9.737, 17.759], [0.138, 5.9, 6.246], [1.889, 1.726, 8.317], [4.713, 6.536, 12.558], [4.656, 7.613, 8.427], [5.573, 5.581, 9.599], [2.016, 5.788, 13.905], [5.518, 2.474, 13.738], [2.177, 0.62, 5.641], [10.296, 10.442, 8.923], [8.326, 1.037, 16.345], [0.744, 9.81, 10.039], [10.071, 0.677, 11.995], [8.821, 9.131, 5.564], [3.919, 3.954, 5.993], [5.776, 3.847, 8.041], [0.394, 7.495, 5.896], [2.238, 0.575, 7.249], [6.264, 9.827, 5.381], [7.704, 9.788, 10.287], [7.304, 8.705, 6.009], [2.695, 1.775, 11.215], [0.905, 5.842, 9.316], [1.487, 2.713, 11.729], [8.707, 0.088, 9.292], [7.527, 3.922, 10.068], [9.307, 6.948, 12.693], [0.625, 4.075, 11.782], [7.601, 5.665, 6.091], [6.919, 4.729, 8.845], [7.485, 10.127, 16.342], [8.612, 9.704, 13.644], [7.612, 5.646, 7.714], [2.582, 6.016, 9.154], [9.173, 5.46, 5.645], [0.412, 8.731, 12.249], [2.057, 3.175, 7.632], [10.387, 9.056, 6.052], [4.028, 6.92, 11.108], [5.102, 0.3, 6.037], [9.847, 7.701, 11.404], [5.566, 8.991, 8.387], [0.483, 4.525, 10.214], [0.794, 10.176, 11.624], [8.606, 0.456, 12.685], [7.103, 7.134, 5.554], [8.188, 1.893, 13.376], [1.957, 2.213, 5.218], [9.306, 2.975, 14.081], [1.336, 4.87, 5.735], [6.171, 9.473, 9.82], [5.539, 7.785, 13.115], [6.591, 4.379, 17.967], [8.577, 8.496, 10.733], [2.809, 1.608, 9.615], [7.447, 0.32, 11.538], [2.487, 9.503, 15.962], [8.497, 4.482, 19.691], [8.443, 6.964, 20.117], [1.425, 7.251, 22.287], [4.866, 2.567, 16.209], [8.45, 1.725, 20.085], [8.425, 5.885, 23.763], [10.175, 4.586, 23.392], [4.928, 2.002, 22.29], [4.928, 5.882, 23.759], [10.187, 5.628, 19.698], [1.441, 4.505, 19.826], [10.178, 0.411, 19.661], [4.907, 8.252, 18.247], [6.673, 9.834, 23.389], [6.678, 4.589, 23.39], [3.354, 1.778, 18.315], [6.735, 0.431, 19.651], [6.674, 8.362, 21.997], [6.609, 1.822, 18.173], [1.424, 2.0, 22.291], [3.325, 4.355, 18.023], [1.424, 8.691, 23.812], [8.423, 0.633, 23.766], [0.519, 6.084, 16.321], [1.394, 8.299, 18.653], [10.173, 9.836, 23.39], [3.176, 3.111, 22.005], [10.176, 3.112, 22.004], [8.422, 8.691, 23.809], [4.929, 3.442, 23.816], [1.437, 9.749, 20.083], [0.605, 9.604, 15.063], [5.001, 6.994, 20.145], [8.255, 3.57, 15.185], [4.922, 0.632, 23.762], [10.175, 8.362, 22.0], [3.175, 8.363, 22.0], [1.583, 7.774, 16.658], [8.425, 7.25, 22.284], [3.262, 5.607, 19.721], [10.405, 9.673, 18.005], [4.924, 7.25, 22.285], [3.176, 4.586, 23.392], [1.418, 1.741, 20.104], [1.426, 5.881, 23.76], [10.248, 1.767, 18.024], [6.69, 5.724, 19.633], [1.368, 6.972, 20.209], [10.486, 2.16, 14.782], [9.764, 8.129, 14.342], [3.608, 10.366, 14.449], [8.426, 3.443, 23.816], [4.962, 9.726, 19.649], [10.172, 5.833, 21.804], [8.427, 9.721, 19.731], [8.425, 1.999, 22.291], [3.222, 7.122, 18.436], [1.425, 3.44, 23.819], [3.168, 0.584, 21.805], [4.986, 4.471, 19.942], [3.175, 5.835, 21.805], [10.171, 0.584, 21.806], [3.186, 0.374, 19.72], [4.925, 8.69, 23.813], [6.672, 0.584, 21.805], [4.974, 3.071, 18.44], [4.99, 1.744, 20.178], [1.422, 0.631, 23.764], [6.677, 5.834, 21.802], [6.678, 3.113, 22.002], [3.174, 9.837, 23.39], [5.182, 9.114, 14.483], [8.465, 8.259, 18.323], [8.395, 3.153, 17.988], [8.47, 8.871, 16.134], [4.091, 2.351, 11.701], [6.639, 7.171, 18.178], [1.602, 3.037, 18.188], [3.446, 2.081, 14.777], [3.554, 6.221, 13.676], [5.573, 5.148, 12.422], [6.09, 3.274, 11.781], [9.377, 6.563, 15.532], [6.711, 2.184, 15.242], [1.794, 4.776, 15.187], [1.098, 7.03, 14.345], [4.421, 8.483, 16.188], [10.219, 7.015, 18.205], [6.387, 0.039, 15.211], [9.821, 3.818, 12.752], [10.4, 0.653, 16.135], [10.388, 4.53, 17.675], [2.009, 1.058, 16.187]]}, "structure_after_r2SCAN": {"cell_angstrom": [10.5, 10.5, 29.0], "elements": "O O O O O O O O O O Si O O Si O Si O Si Si Si O O Si O Si Si O O O O O O O O O Si Si Si Si O O O O Si Si Si Si O O O O O O Si O Si Si Si O Si Si O O O Si O O O O O O O Hf O O Hf O O O Hf Hf O Hf O Hf Hf Hf Hf O Hf O O Hf O O O Hf Hf Hf O O O O O O O O O O O O Hf Hf O Hf Hf O O O Hf O O Hf O O O O O Hf O O O O O O Hf O O Hf O O O O Hf Sc Sc Ce O O O Ce Ce O O Ce O Sc O O O O O O Sc O O", "tags": "0000001010011001100101110011100000010111111100110101001010111010101111111112112222111122112121221122222111122212112212111111212121221221221122221111111111111111111111", "positions_angstrom": [[5.554, 1.892, 6.157], [6.562, 4.452, 5.649], [10.26, 9.547, 7.594], [0.335, 1.472, 8.713], [4.855, 10.169, 7.521], [3.696, 0.195, 5.181], [3.643, 9.809, 17.823], [0.95, 10.071, 5.268], [0.262, 6.976, 10.195], [6.982, 8.707, 7.622], [5.445, 3.518, 6.451], [1.986, 5.198, 12.371], [2.472, 0.26, 11.772], [2.313, 3.588, 6.085], [0.058, 5.784, 7.86], [4.245, 6.475, 9.545], [7.418, 9.87, 17.685], [0.138, 5.9, 6.246], [1.889, 1.726, 8.317], [5.069, 6.611, 12.443], [4.656, 7.613, 8.427], [5.634, 5.583, 9.584], [2.472, 5.8, 13.793], [6.005, 2.578, 13.689], [2.177, 0.62, 5.641], [10.296, 10.442, 8.923], [8.982, 1.156, 16.265], [0.86, 9.776, 9.92], [10.304, 0.681, 11.839], [8.821, 9.131, 5.564], [3.919, 3.954, 5.993], [5.776, 3.847, 8.041], [0.394, 7.495, 5.896], [2.238, 0.575, 7.249], [6.264, 9.827, 5.381], [7.757, 9.74, 10.353], [7.304, 8.705, 6.009], [2.959, 1.718, 11.172], [0.978, 5.825, 9.287], [1.843, 2.714, 11.762], [8.729, 0.063, 9.344], [7.64, 3.914, 10.002], [9.559, 6.973, 12.774], [0.999, 4.088, 11.747], [7.601, 5.665, 6.091], [6.919, 4.729, 8.845], [8.128, 10.269, 16.267], [9.006, 9.723, 13.606], [7.612, 5.646, 7.714], [2.652, 6.028, 9.147], [9.173, 5.46, 5.645], [0.627, 8.718, 12.155], [2.057, 3.175, 7.632], [10.387, 9.056, 6.052], [4.195, 6.965, 11.091], [5.102, 0.3, 6.037], [9.971, 7.684, 11.42], [5.566, 8.991, 8.387], [0.712, 4.476, 10.189], [1.009, 10.143, 11.491], [8.903, 0.47, 12.649], [7.103, 7.134, 5.554], [8.61, 1.93, 13.35], [1.957, 2.213, 5.218], [9.777, 2.993, 14.026], [1.336, 4.87, 5.735], [6.226, 9.467, 9.831], [5.931, 7.871, 12.91], [7.329, 4.519, 17.87], [8.666, 8.459, 10.78], [2.898, 1.642, 9.564], [7.609, 0.278, 11.638], [3.17, 9.586, 15.836], [9.244, 4.641, 19.587], [9.212, 7.134, 19.993], [2.209, 7.418, 22.166], [5.409, 2.744, 16.102], [9.188, 1.894, 19.924], [9.208, 6.053, 23.642], [10.959, 4.753, 23.271], [5.711, 2.169, 22.169], [5.711, 6.05, 23.638], [10.942, 5.764, 19.61], [2.192, 4.655, 19.731], [10.924, 0.553, 19.541], [5.674, 8.402, 18.126], [7.457, 10.002, 23.268], [7.461, 4.757, 23.269], [4.087, 1.921, 18.211], [7.46, 0.599, 19.53], [7.457, 8.53, 21.876], [7.292, 1.963, 17.978], [2.208, 2.168, 22.17], [4.063, 4.52, 17.936], [2.207, 8.858, 23.691], [9.207, 0.8, 23.645], [1.147, 6.202, 16.254], [2.16, 8.428, 18.527], [10.957, 10.004, 23.269], [3.96, 3.279, 21.884], [10.959, 3.28, 21.883], [9.206, 8.859, 23.688], [5.712, 3.61, 23.695], [2.194, 9.886, 19.95], [1.232, 9.674, 14.94], [5.771, 7.165, 20.007], [8.787, 3.631, 15.156], [5.705, 0.8, 23.641], [10.959, 8.529, 21.879], [3.959, 8.531, 21.879], [2.316, 7.856, 16.504], [9.208, 7.418, 22.164], [4.014, 5.78, 19.608], [11.137, 9.794, 17.885], [5.708, 7.418, 22.164], [3.96, 4.753, 23.271], [2.159, 1.893, 19.98], [2.209, 6.049, 23.639], [10.983, 1.888, 17.897], [7.449, 5.873, 19.518], [2.158, 7.123, 20.089], [10.999, 2.186, 14.649], [10.27, 8.209, 14.312], [4.253, 10.51, 14.305], [9.21, 3.61, 23.695], [5.683, 9.881, 19.529], [10.956, 6.001, 21.683], [9.165, 9.89, 19.605], [9.209, 2.167, 22.171], [3.984, 7.295, 18.311], [2.208, 3.607, 23.698], [3.951, 0.752, 21.684], [5.74, 4.637, 19.855], [3.959, 6.002, 21.684], [10.954, 0.751, 21.686], [3.926, 0.512, 19.6], [5.708, 8.858, 23.692], [7.456, 0.752, 21.684], [5.694, 3.242, 18.358], [5.768, 1.91, 20.053], [2.206, 0.799, 23.643], [7.46, 6.002, 21.681], [7.461, 3.28, 21.882], [3.957, 10.005, 23.269], [5.838, 9.253, 14.299], [9.228, 8.394, 18.238], [9.134, 3.28, 17.89], [9.15, 9.046, 16.064], [4.398, 2.203, 11.678], [7.402, 7.313, 18.052], [2.33, 3.185, 18.107], [3.97, 2.195, 14.674], [4.003, 6.261, 13.624], [5.906, 5.201, 12.261], [6.387, 3.269, 11.742], [9.951, 6.702, 15.609], [7.24, 2.288, 15.272], [2.316, 4.788, 15.077], [1.545, 7.037, 14.223], [5.128, 8.628, 16.012], [10.997, 7.152, 18.119], [6.98, 0.181, 15.188], [10.204, 3.888, 12.718], [11.02, 0.702, 16.046], [11.098, 4.647, 17.6], [2.661, 1.184, 16.033]]}, "run_times": ["melt and quench of 2 cells with the learned potential PET-MAD, 64 runs (166 atoms): 2,159 to 4,455 s each on 4 vCPUs (AMD EPYC, Intel Xeon).", "r²SCAN relaxation, 127 runs (166 atoms): 387 to 5,953 s each on 16 vCPUs (AMD EPYC, Intel Xeon).", "HSE06 single point, 4 runs (166 atoms): 468 to 1,099 s each on 16 vCPUs (AMD EPYC, Intel Xeon)."]}